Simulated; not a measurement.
{"formula": "Ca3Fe2N4", "space_group": "Imm2", "property": "altermagnetism and spin splitting", "method": {"name": "r²SCAN", "program": "dft", "known_error": "Its classing of a given order agreed with a second analysis for all 137 antiferromagnets in our tests, so it is as sure as the calculated order and structure."}, "notes": ["These values belong to the calculated collinear order, which may well not be the real one, and another order would have others.", "The remaining notes are on the crystal's structure and ground state.", "r²SCAN can choose the wrong magnetic order, or give one to a crystal that really has none."], "caution": "The crystal's structure or ground state is in some doubt; see the notes after the results.", "values": {"is_altermagnet": false, "largest_spin_moment_within_a_sphere_μB": 1.78, "best_other_order_less_best_altermagnet_meV_per_magnetic_atom": -4.9}, "structure": {"cell": {"a": 4.822, "b": 10.27, "c": 5.906}, "sites": [["Ca", "2a", 0, 0, 0], ["Ca", "4d", 0, 0.3124, 0.2837], ["Fe", "4d", 0, 0.3846, 0.806], ["N", "2b", 0, 0.5, 0.0287], ["N", "2b", 0, 0.5, 0.5681], ["N", "4d", 0, 0.2211, 0.87]], "relaxed_in": "r²SCAN", "starting_structure": "a calculated one from the Materials Project"}, "ground_state": {"method": "r²SCAN", "program": "dft", "energy_above_hull_meV_per_atom": 88, "magnetic_order": "antiferromagnetic"}, "notes_on_the_results": {"notes": ["In the calculated order, spins are opposed in all of the Fe–Fe pairs at 2.37 Å. The real crystal's pattern can be another.", "It isn't an altermagnet, since a translation takes one spin's atoms to the other's, which makes the two spins' bands the same at every k-point. Of the orders that were searched, the best altermagnet lies 4.9 meV per Fe higher. That compares the best order of each sort on the structure and k-points of the search's rougher runs, and so leaves out what each gains by relaxing.", "The remaining notes are on the crystal's structure and ground state.", "Without a U, the gap in r²SCAN of a compound with moments on an open d shell can be several times too narrow."]}}